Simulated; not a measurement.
{"formula": "TiV4Fe5", "space_group": "P4/mmm", "property": "magnetic ground state among collinear orders", "method": {"name": "r²SCAN", "program": "dft", "known_error": "On metals of V to Ni other than oxides and halides in our tests, it told rightly whether a magnet has a net moment or is an antiferromagnet in 82 of 96, made strong magnets' net moments 14% too large on average, and gave moments to 13 of 22 that have no magnetic order. Its competing phases and elements may have used any of our builds. Put on one zero, their energies agreed within 0.13 meV per atom in nine of ten, but about one magnetic run in fifty ended in another state."}, "notes": ["The moments are spins alone, and a site's is that within a sphere whose radius is about 0.4 of its atom's shortest bond.", "A label such as V1 counts that element's sites, in the structure's order.", "The polarisation is averaged over about 0.1 eV.", "Moments that are too large can reverse the polarisation's sign, as they do in iron.", "r²SCAN puts the magnetic metals Cr, Fe and Co too low in energy beside many of their compounds, so one that has been made can seem unstable, most of all where that element is among its competing phases.", "In our tests r²SCAN made most magnetic metals' net moments too large, a few by over half. A weak moment can be several times too large, and even a large one may not be real."], "caution": "Some of these results are doubtful; see the notes after them.", "structure": {"cell": {"a": 2.947, "c": 14.772}, "sites": [["Ti", "1a", 0, 0, 0], ["V", "2g", 0, 0, 0.2022], ["V", "2g", 0, 0, 0.401], ["Fe", "1d", 0.5, 0.5, 0.5], ["Fe", "2h", 0.5, 0.5, 0.107], ["Fe", "2h", 0.5, 0.5, 0.3027]], "relaxed_in": "r²SCAN", "starting_structure": "a calculated one from the Alexandria database"}, "values": {"magnetic_order": "ferrimagnetic", "kind_of_order_is_decided_in_this_method": true, "net_moment_μB_per_formula_unit": 3.67, "magnetisation_T": 0.33, "site_moments_μB": {"Ti": -0.8, "V1": -1.35, "V2": -1.32, "Fe1": 2.44, "Fe2": 2.2, "Fe3": 2.44}, "spin_polarisation_at_fermi_level_percent": 27, "list_of_orders": [{"order": "the ground state's order (spins opposed in all of the Fe2–V1 pairs at 2.51 Å, all of the Fe3–V2 pairs at 2.54 Å, all of the Fe1–V2 pairs at 2.55 Å, all of the Fe3–V1 pairs at 2.56 Å, all of the Fe2–Ti pairs at 2.61 Å and none of the Fe1–Fe3 pairs at 2.92 Å)", "energy_meV_per_magnetic_atom": 0}, {"order": "spins opposed in all of the Fe2–V1 pairs at 2.51 Å, all of the Fe3–V2 pairs at 2.54 Å, all of the Fe1–V2 pairs at 2.55 Å, all of the Fe3–V1 pairs at 2.56 Å and none of the Fe1–Fe3 pairs at 2.92 Å (no moment on Ti)", "energy_meV_per_magnetic_atom": 25}, {"order": "spins opposed in all of the Fe2–V1 pairs at 2.51 Å, all of the Fe3–V2 pairs at 2.54 Å, all of the Fe1–V2 pairs at 2.55 Å, half of the Fe3–V1 pairs at 2.56 Å and none of the Fe1–Fe3 pairs at 2.92 Å (no moment on Ti and 0.2 to 1.4 μB on V)", "energy_meV_per_magnetic_atom": 43}]}, "ground_state": {"method": "r²SCAN", "program": "dft", "energy_above_hull_meV_per_atom": 45}, "notes_on_the_results": {"notes": ["By their coarse meshes of k-points, the list's energies can be several meV off.", "Spins are opposed in all of the Fe2–V1 pairs at 2.51 Å and in all of the Fe3–V2 pairs at 2.54 Å.", "This is the lowest state found from 86 collinear starts. The list's distances and energies, per V or Fe atom, are from rougher runs with fewer k-points, on the structure relaxed from parallel spins. Some spins of a parallel start turned over by themselves, so there is no relaxed parallel state to compare with. The list leaves out further states, from +46 up."]}}